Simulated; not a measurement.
{"formula": "Sc3Se3S", "space_group": "I4_132", "property": "core-level shift in X-ray photoemission", "of": {"line": "Se 3d", "reference": "2H-NbSe₂, in space group 194"}, "method": {"name": "r²SCAN without spin–orbit coupling, with a core electron lifted to the Fermi level on one atom in a supercell of 28 atoms, and the valence electrons relaxed (ΔSCF). Our own script subtracts the reference crystal's result", "program": "VASP 6.6.1", "known_error": "In our tests on 43 lines of metals it missed the measured shifts by 0.3 eV on average, and Pd's and Pt's in intermetallics were about 0.6 too high."}, "notes": ["A positive shift is a higher binding energy than the reference's. The initial-state part is from the level's depth in the ground state, and the screening part is positive where the hole is screened less well than in the reference. Satellites, vibrations and surfaces are left out.", "The level's depth is from the crystal's own cell, and the screening part from two runs of the supercell with the same settings, with the hole and without. There the hole's atom is a species of its own, and the others may have softer PAW files.", "The reference was calculated at its measured structure."], "values": {"binding_energy_from_the_fermi_level_eV": 54.12, "binding_energy_shift_eV": 1.02, "initial_state_part_eV": 0.68, "screening_part_eV": 0.35, "counted_from": "the Fermi level", "reference_counted_from": "the Fermi level"}, "structure": {"cell": {"a": 10.724}, "sites": [["Sc", "24g", 0.125, 0.1259, 0.3759], ["Se", "24h", 0.125, 0.3744, 0.8756], ["S", "8a", 0.125, 0.125, 0.125]], "relaxed_in": "r²SCAN", "starting_structure": "a calculated one from the Alexandria database"}, "ground_state": {"method": "r²SCAN", "program": "our DFT code", "energy_above_hull_meV_per_atom": 28, "magnetic_order": "none"}, "notes_on_the_results": {"notes": ["The remaining notes are on the crystal's structure and ground state.", "The ground state's Fermi level lies about 0.9 eV above a gap of about 0.8 eV, with 4 electrons between them for every 28 atoms."]}, "run_times": {"this_property": ["VASP, r²SCAN ground state with its core levels, 2 runs: 56 s (6 atoms, 784 k-points) and 6.6 min (28 atoms, 6×6×6 k-mesh) on 16 vCPUs (AMD EPYC).", "VASP, r²SCAN ΔSCF core-level binding energy from a ground state and a core-hole run, 2 runs: 3.9 min (28 atoms, 32 k-points) and 11 min (54 atoms, 3×3×3 k-mesh) on 16 vCPUs.", "Together these used 6.1 vCPU-hours.", "Its runs, timed or not, include those on its reference."]}}